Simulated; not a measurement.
{"formula": "La3RuAg2", "space_group": "Immm", "property": "Mössbauer parameters", "of": {"nucleus": "99Ru"}, "method": {"name": "r²SCAN", "program": "dft", "known_error": "In our tests its isomer shifts missed 11 measured ones by 0.06 mm/s on average, of a range of 1.9."}, "notes": ["The parameters are for atoms at rest. Velocities are for the γ ray of 89.4 keV. The coupling is eQVzz, for the excited level's tabulated quadrupole moment Q of +231 mb (Stone, IAEA, INDC(NDS)-0833, 2021).", "The isomer shift is against Ru metal, from the density at the nucleus by a straight line that is fitted to the measured shifts of 11 sites. Four of those are complex ions, which we calculated in salts of our own choice. We haven't compared this nucleus's calculated couplings with measured ones."], "values": {"sites": {"Ru": {"isomer_shift_mm_per_s": 0.38, "quadrupole_coupling_mm_per_s": -0.46, "Vzz_1e21_V_per_m2": -5.89, "asymmetry": 0.39, "Vzz_axis": "along b (towards a neighbouring La)"}}}, "structure": {"cell": {"a": 4.097, "b": 6.081, "c": 13.966}, "sites": [["La", "2a", 0, 0, 0], ["La", "4i", 0, 0, 0.3649], ["Ru", "2d", 0.5, 0, 0.5], ["Ag", "4j", 0.5, 0, 0.1832]], "relaxed_in": "r²SCAN", "starting_structure": "a calculated one from the Alexandria database"}, "ground_state": {"method": "r²SCAN", "program": "dft", "energy_above_hull_meV_per_atom": 116, "magnetic_order": "none"}, "notes_on_the_results": {"notes": ["By Löwdin's projections, Ru's d orbitals hold 7.59 electrons, and dxy + dx²−y² − (dxz + dyz)/2 − dz² is +0.01, with z along the axis of Vzz. These counts move charge from anions to cations, so they compare only between sites with like neighbours, and to about 0.03 electron. A positive imbalance makes Vzz more positive, but uneven p orbitals, which aren't counted, often outweigh it."]}, "run_times": {"this_property": ["r²SCAN single point with electric field gradients, 2 runs (6 atoms): 14 s (1,280 k-points) and 19 s (2,560 k-points) on 16 vCPUs (Intel Xeon).", "r²SCAN single point (6 atoms, 480 k-points): 37 s on 4 vCPUs (Intel Xeon).", "Together these used 11 vCPU-minutes."]}}